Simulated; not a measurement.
{"formula": "Ca3Ga3TaSi2O14", "space_group": "P321", "property": "the elastic constants, and the bulk, shear and Young's moduli", "method": {"name": "small strains, starting from the crystal as relaxed in PBE", "program": "our DFT code", "run_in": "PBE", "as_run": ["Our DFT code strained the relaxed crystal, in PBE."], "in_general": "The cell is strained slightly along each independent direction, its atoms are relaxed, and the elastic constants are read from the stresses, in the ground state's own method and magnetic order. The moduli are Hill's means for a dense polycrystal at 0 K. They say how a perfect crystal gives at first, and nothing of when it yields or breaks. Our DFT code, VASP or ABINIT gives the forces and stresses, and our own scripts fit the constants to them. Outside our DFT code they also relax the atoms, and they correct VASP's stress for its cutoff."}, "notes": ["Our DFT code strained the relaxed crystal, in PBE."], "caution": "Some of these results are doubtful; see the notes after them.", "structure": {"cell": {"a": 8.21, "c": 5.023}, "sites": [["Ca", "3e", 0.4215, 0, 0], ["Ga", "3f", 0.7429, 0, 0.5], ["Ta", "1a", 0, 0, 0], ["Si", "2d", "1/3", "2/3", 0.5508], ["O", "2d", "1/3", "2/3", 0.2306], ["O", "6g", 0.0862, 0.2251, 0.2344], ["O", "6g", 0.1545, 0.6759, 0.6912]], "relaxed_in": "PBE", "starting_structure": "a measured one from the Crystallography Open Database"}, "values": {"bulk_modulus_in_GPa": null, "shear_modulus_in_GPa": null, "Young's_modulus_in_GPa": null}, "notes_on_the_results": {"notes": ["Stiffness: no reliable result. Two cells with opposite strains lie on average 0.05 meV per atom lower than they would if their stress were linear in the strain, so the stresses give no reliable elastic constants. That happens where the atoms are about to shift off their places, and any strain of that kind tips them.", "A linear fit to the stresses all the same gives, in GPa, C₁₁ = 141, C₁₂ = 68.4, C₁₃ = 70.8, C₃₃ = 205, C₄₄ = 14.7, C₁₄ = 0.8 (atoms relaxed under strains of about 1%, x along a and y in the plane of a and b). Hill's mean of those gives a bulk modulus of 99.2 GPa and a shear modulus of 27.7 GPa. These numbers may be far off, and don't count as results."]}, "run_times": {"this_calculation": ["Our DFT code, PBE relaxation in a fixed cell for the elastic constants, 5 runs (23 atoms, 72 k-points): from 10 s (3 steps) to 83 s (10 steps) on 16 vCPUs, summing to 4.2 min."]}}